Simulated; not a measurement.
{"formula": "LiPuF4", "space_group": "I4_1/a", "property": "orbital make-up of the electronic states", "method": {"name": "r²SCAN+U (U = 1 eV on Pu), with Löwdin's projections of the states", "program": "dft", "known_error": "We haven't tested it with a U on an f shell, and without a U another choice of orbitals often changes a share by 10 to 60% of itself, and typically moves a centre by 0.1 eV, or by 0.3 for an early metal's d and 0.7 for a metal's p."}, "notes": ["The DFT code projects the states on free atoms' orbitals, made orthogonal by Löwdin's method, and our own script averages over energy, so counts and shares are approximate.", "A shell's centre is the mean energy of the middle 80% of its filled states, over all its element's atoms, and its marks are the means around their 10% and 90% points. Its count includes its share of the bonds, so a formally empty shell has one too.", "What a shell has below the lowest energy that is counted, as in the 2s bands of N, O and F, is left out, so its count can be short.", "Energies are from the valence-band top, and states are counted down to −12 eV. A shell may have gaps between its marks, so its centre is a mean and needn't be a level. Weight in a distant band can pull a mark far out, and the centre too.", "The U lowers the filled states of the shell that it acts on and raises the empty ones, so these figures depend on its size.", "In reality the 5f states of Pu are much changed by spin–orbit coupling and by correlation, which are left out, so their figures are only a rough guide.", "The shares of the highest filled and the lowest empty state are means over any states that are degenerate with them. Those within 0.3 eV can differ, since a flatter band nearby can outweigh that state.", "The rest of the states lies in shells that aren't named, such as most elements' outer s, or in no orbital, as between the atoms. Most metals' empty p shells aren't projected on, so their neighbours' counts and shares take in part of that weight.", "The d shell of Pu is wide enough to take in part of the neighbours' states, so its weight in the filled states can be too high.", "The remaining notes are on the crystal's structure and ground state.", "With spin–orbit coupling a gap in r²SCAN+U is usually too narrow, so it needn't be nearer the real one than the gap without.", "r²SCAN+U can choose the wrong magnetic order, or give one to a crystal that really has none."], "caution": "The crystal's structure or ground state is in some doubt; see the notes after the results.", "structure": {"origin_choice": 2, "cell": {"a": 5.276, "c": 11.407}, "sites": [["Li", "4a", 0, 0.25, 0.125], ["Pu", "4b", 0, 0.25, 0.625], ["F", "16f", 0.1595, 0.0191, 0.7919]], "relaxed_in": "r²SCAN+U (U = 1 eV on Pu)", "starting_structure": "a calculated one from the Alexandria database"}, "values": {"filled_shells": {"Pu 6d": {"electrons_per_atom": 0.9, "centre_eV": -6.18, "lower_mark_eV": -6.7, "upper_mark_eV": -5.2}, "Pu 5f": {"electrons_per_atom": 5.2, "centre_eV": -0.59, "lower_mark_eV": -2.8, "upper_mark_eV": 0.0}, "F 2p": {"electrons_per_atom": 5.6, "centre_eV": -5.43, "lower_mark_eV": -6.5, "upper_mark_eV": -4.6}}, "shares_within_0.3_eV_of_the_valence_band_top_percent": {"Pu 5f": 95, "F 2p": 4, "the rest": 1}, "shares_within_0.3_eV_of_the_conduction_band_bottom_percent": {"Pu 5f": 95, "F 2p": 3, "Pu 6d": 1, "the rest": 1}, "shares_of_the_highest_filled_state_percent": {"Pu 5f": 95, "F 2p": 4, "the rest": 1}, "shares_of_the_lowest_empty_state_percent": {"Pu 5f": 96, "F 2p": 2, "the rest": 1}}, "ground_state": {"method": "r²SCAN+U", "program": "dft", "energy_above_hull_meV_per_atom": 47, "magnetic_order": "antiferromagnetic"}, "notes_on_the_results": {"notes": ["The remaining notes are on the crystal's structure and ground state.", "The ground state's moments on plutonium are the spins alone, without the orbital moments that spin–orbit coupling brings. The real moments on plutonium, and their order, may be quite different, or they may vanish.", "An order of the f orbitals strains the crystal by up to 0.7% and shifts atoms by up to 0.05 Å, which is averaged out in the structure that is given.", "The electrons with a U may settle in several states, and this is the lowest that a search found in this cell."]}, "run_times": {"this_property": ["r²SCAN+U single point with density of states (12 atoms, 150 k-points, 1,440-point k-mesh for the density of states, spin-polarised): 5.2 min on 16 vCPUs (Intel Xeon)."]}}